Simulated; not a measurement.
{"formula": "Ba2RuZnN", "space_group": "P4/mmm", "property": "Bader charges", "method": {"name": "r²SCAN+rVV10, with Bader's analysis of the density", "program": "our DFT code", "known_error": "In our tests on over 100 crystals, our DFT code's and VASP's mean charges of an element differed by 0.01 e in the median, and by about 0.3 e at most, in perchlorates, where our DFT code's match a calculation with all the electrons."}, "notes": ["A Bader charge is not an oxidation state: in a salt it's usually smaller, and in an alloy it also counts how the atoms share the space.", "Our own script averages the atoms' charges, and gives any maximum of the density on a bond between two like atoms of a non-metal or metalloid to those atoms.", "Electrons between the atoms, as in an electride, count as an atom's unless the density has a maximum there."], "structure": {"cell": {"a": 5.712, "c": 3.799}, "sites": [["Ba", "2e", 0, 0.5, 0.5], ["Ru", "1a", 0, 0, 0], ["Zn", "1c", 0.5, 0.5, 0], ["N", "1b", 0, 0, 0.5]], "relaxed_in": "r²SCAN+rVV10", "starting_structure": "a calculated one from the Alexandria database"}, "values": {"mean_charges_e": {"Ba": 1.16, "Ru": -0.26, "Zn": -0.7, "N": -1.35}, "mean_basin_volumes_Å3": {"Ba": 26.8, "Ru": 26.9, "Zn": 30.4, "N": 13.0}}, "ground_state": {"method": "r²SCAN+rVV10", "program": "our DFT code", "energy_above_hull_meV_per_atom": 91, "magnetic_order": "none"}, "run_times": {"this_property": ["Our DFT code, r²SCAN+rVV10 single point with Bader charges (5 atoms, 648 k-points): 14 s on 4 vCPUs (AMD EPYC)."]}}